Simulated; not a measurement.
{"formula": "Bi2Ga4O9", "space_group": "Pbam", "property": "the elastic constants, and the bulk, shear and Young's moduli", "method": {"name": "small strains, starting from the crystal as relaxed in LAK", "program": "VASP 6.6.1", "run_in": "LAK", "as_run": ["VASP strained the relaxed crystal, in LAK."], "in_general": "The cell is strained slightly along each independent direction, its atoms are relaxed, and the elastic constants are read from the stresses, in the ground state's own method and magnetic order. The moduli are Hill's means for a dense polycrystal at 0 K. They say how a perfect crystal gives at first, and nothing of when it yields or breaks. Our DFT code, VASP or ABINIT gives the forces and stresses, and our own scripts fit the constants to them. Outside our DFT code they also relax the atoms, and they correct VASP's stress for its cutoff."}, "notes": ["VASP strained the relaxed crystal, in LAK."], "caution": "Some of these results are doubtful; see the notes after them.", "structure": {"cell": {"a": 8.051, "b": 8.415, "c": 5.964}, "sites": [["Bi", "4g", 0.1757, 0.3278, 0], ["Ga", "4e", 0, 0, 0.2586], ["Ga", "4h", 0.1499, 0.6623, 0.5], ["O", "2d", 0, 0.5, 0.5], ["O", "4g", 0.1461, 0.0678, 0], ["O", "4h", 0.1325, 0.0906, 0.5], ["O", "8i", 0.1294, 0.7919, 0.2441]], "relaxed_in": "LAK", "starting_structure": "a measured one from the Crystallography Open Database"}, "values": {"bulk_modulus_in_GPa": null, "shear_modulus_in_GPa": null, "Young's_modulus_in_GPa": null}, "notes_on_the_results": {"notes": ["Stiffness: no reliable result. Two cells with opposite strains lie on average 0.12 meV per atom lower than they would if their stress were linear in the strain, so the stresses give no reliable elastic constants. That happens where the atoms are about to shift off their places, and any strain of that kind tips them.", "A linear fit to the stresses all the same gives, in GPa, C₁₁ = 156, C₁₂ = 77.8, C₁₃ = 58.3, C₂₂ = 157, C₂₃ = 73.4, C₃₃ = 210, C₄₄ = 61.7, C₅₅ = 41.9, C₆₆ = 73.4 (atoms relaxed under strains of about 1%, x along a and y in the plane of a and b). Hill's mean of those gives a bulk modulus of 104 GPa and a shear modulus of 54.5 GPa. These numbers may be far off, and don't count as results."]}, "run_times": {"this_calculation": ["The learned potential PET-OMat, finite-difference Hessian to precondition DFT's relaxation, 7 runs (30 atoms): 17 to 21 s each on 4 vCPUs (AMD EPYC), summing to 2.2 min.", "VASP, LAK relaxation in a fixed cell for the elastic constants, 7 runs (30 atoms, 48 k-points): from 30 min (4 steps) to 72 min (10 steps) on 16 vCPUs, summing to 5.9 h.", "Together these used 95 vCPU-hours."]}}